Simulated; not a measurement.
{"formula": "Cd4SeS3", "space_group": "R3m", "property": "surface energy and band edges", "of": {"face": "(1 1 -2 3)", "terminations": ["S, with Cd at 0.12 Å, S at 0.51 Å, Cd at 0.63 Å and S at 1.01 Å beneath it as cut", "Cd, with Se at 0.15 Å beneath it as cut"]}, "method": {"name": "r²SCAN+rVV10 on a slab", "program": "dft"}, "notes": ["The cut breaks 7.0 Cd–S (2.53 to 2.55 Å) and 2.0 Cd–Se (2.61 Å) bonds per nm², for the two new faces together.", "The slab's two sides differ, so its energy and stress are their means, and any pair of numbers is in the order of the terminations.", "The slab is bare and stoichiometric. A learned potential (PET-OMat) chose its cut.", "The remaining notes are on the crystal's structure and ground state.", "The gap in r²SCAN+rVV10 is typically 20 to 30% too narrow, by our tests."], "caution": "Some of these results are doubtful; see the notes after them.", "structure": {"cell": {"a": 4.179, "c": 40.993}, "sites": [["Cd", "3a", 0, 0, 0], ["Cd", "3a", 0, 0, 0.2447], ["Cd", "3a", 0, 0, 0.4964], ["Cd", "3a", 0, 0, 0.7481], ["Se", "3a", 0, 0, 0.3091], ["S", "3a", 0, 0, 0.0617], ["S", "3a", 0, 0, 0.5582], ["S", "3a", 0, 0, 0.8099]], "relaxed_in": "r²SCAN+rVV10", "starting_structure": "a calculated one from the Alexandria database", "slab": {"atoms": 64, "thickness_A": 16.5, "surface_cell": {"a": 7.24, "b": 13.88, "gamma": 95.0}}}, "values": {"mean_surface_energy_J_per_m2": null, "ionisation_energy_eV": null, "electron_affinity_eV": null}, "ground_state": {"method": "r²SCAN+rVV10", "program": "dft", "energy_above_hull_meV_per_atom": 7, "magnetic_order": "none"}, "notes_on_the_results": {"notes": ["As cut, the slab has an electric field inside, from a polar cut or from charge that passes between its sides, and it wasn't relaxed. Another termination of this face needn't have one. Such a field tilts a slab's levels, and makes its energy depend on its thickness. So its figures are unreliable, and none is given as a value.", "The remaining notes are on the crystal's structure and ground state.", "Another structure of this formula, one from Alexandria in space group Pmn2_1, lies 5 meV per atom below the crystal."], "on_the_method": {"known_error": "None applies, since it gives no value."}}, "run_times": {"this_property": ["The learned potential PET-OMat, first guess at the structure, which DFT may not use (8 atoms): 16 s on 4 vCPUs (AMD EPYC).", "The learned potential PET-OMat, screening and relaxations of candidate slabs, 4 runs (at most 128 atoms): from 29 s (1 face) to 6.3 min (13 faces) on 16 vCPUs, summing to 9.9 min.", "r²SCAN+rVV10 relaxation in a fixed cell, 4 runs (cell with vacuum, 4 steps): from 51 s (40 atoms, 4 k-points) to 2.1 min (64 atoms, 6 k-points) on 16 vCPUs (AMD EPYC), summing to 5.1 min.", "r²SCAN+rVV10 single point, 16 runs: from 20 s (40 atoms, 3 k-points, cell with vacuum) to 4.9 min (64 atoms, 32 k-points, cell with vacuum) on 16 vCPUs (AMD EPYC), summing to 25 min.", "r²SCAN+rVV10 single point, 5 runs: from 17 s (8 atoms, 72 k-points) to 48 s (40 atoms, 2 k-points, cell with vacuum) on 4 vCPUs (AMD EPYC), summing to 2.2 min.", "r²SCAN+rVV10 single point with band energies, 2 runs (64 atoms, cell with vacuum): 2.7 min (6 k-points, bands at 17 k-points) and 3.0 min (5 k-points, bands at 15 k-points) on 16 vCPUs (AMD EPYC).", "r²SCAN+rVV10 single point with band energies, 2 runs (8 atoms, bands at 1 k-point): 9 s (49 k-points) and 10 s (100 k-points) on 4 vCPUs (AMD EPYC).", "HSE06 single point (8 atoms, 100 k-points): 23 s on 16 vCPUs (AMD EPYC).", "HSE06 single point, 2 runs (40 atoms, cell with vacuum): 6.3 min (2 k-points) and 17 min (3 k-points) on 16 vCPUs (AMD EPYC).", "Together these used 19 vCPU-hours.", "These runs were for 6 cuts of its faces together."]}}